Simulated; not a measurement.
{"formula": "La7Y2", "space_group": "P-62m", "property": "relaxed structure and formation energy", "method": {"name": "r²SCAN", "program": "dft", "known_error": "On alloys and other crystals with few anions or none in our tests, it missed measured formation enthalpies by 0.05 eV per atom and volumes by 1.5% on average. Its competing phases and elements may have used any of our builds. Put on one zero, their energies agreed within 0.13 meV per atom in nine of ten, but about one magnetic run in fifty ended in another state."}, "notes": ["The hull is built from a list of measured and predicted phases of these elements, in the same method. Most of those were relaxed by a learned potential and then loosely by DFT, which in a few left the potential's cell as it was.", "In our tests the cohesive energies of 22 transition metals missed by 0.4 eV per atom on average, and a compound carries its elements' errors in proportion.", "The states at the Fermi level are averaged over about 0.1 eV.", "A label such as La1 counts that element's sites, in the structure's order.", "The formation energy is relative to double hcp La and hcp Y (ferromagnetic in r²SCAN, unlike the real metal; the moments lower that metal by about 40 meV per Y atom)."], "caution": "Some of these results are doubtful; see the notes after them.", "values": {"formation_energy_eV_per_atom": 0.036, "energy_above_hull_meV_per_atom": 36, "cohesive_energy_eV_per_atom": 3.94, "band_gap_eV": 0.0, "states_at_fermi_level_per_eV_per_atom": 1.28, "unenhanced_sommerfeld_coefficient_mJ_per_K2_per_mol_of_atoms": 3.01, "density_g_per_cm3": 5.72, "volume_Å3_per_atom": 37.11, "magnetic_order": "ferrimagnetic", "kind_of_order_is_decided_in_this_method": false, "net_moment_μB_per_formula_unit": 0.19, "dimensions_of_bonding": 3, "is_polar": false, "nearest_neighbours_Å": {"La–Y": 3.57, "La–La": 3.62}, "neighbours": {"La1": "11 La (6 at 3.62, 2 at 3.67 and 3 at 3.74 Å)", "La2": "9 La at 3.67 to 3.93 Å and 4 Y at 3.75 Å", "La3": "2 Y at 3.57 Å and 10 La at 3.62 to 3.93 Å [anticuboctahedron]", "Y": "9 La (3 at 3.57 and 6 at 3.75 Å) and 2 Y at 3.67 Å"}, "lowest_mixture_of_other_formulas": [{"formula": "La", "share_of_atoms": 0.778}, {"formula": "Y", "share_of_atoms": 0.222}], "energy_above_that_mixture_meV_per_atom": 36}, "structure": {"cell": {"a": 10.255, "c": 3.667}, "sites": [["La", "1a", 0, 0, 0], ["La", "3f", 0.3649, 0, 0], ["La", "3g", 0.6951, 0, 0.5], ["Y", "2d", "1/3", "2/3", 0.5]], "relaxed_in": "r²SCAN", "before_relaxation": {"source": "a calculated one from the Alexandria database", "space_group": "P-62m", "cell": {"a": 10.159, "c": 3.636}, "sites": [["La", "1a", 0, 0, 0], ["La", "3f", 0.3603, 0, 0], ["La", "3g", 0.6895, 0, 0.5], ["Y", "2d", "1/3", "2/3", 0.5]]}}, "notes_on_the_results": {"notes": ["DFT reaches this structure both by itself and after a learned potential has taken the relaxation's first steps. No distortion of lower symmetry was looked for, except any that an order of spins or orbitals brings, so the crystal may be unstable against one.", "Another structure of this formula, one from Alexandria in space group P-31m, lies 19 meV per atom below the crystal. That structure has a formation energy of 0.017 eV per atom and 37.2 Å³ per atom, and is listed with 9 atoms in its primitive cell. On its own mesh of k-points, that structure's gap is zero in r²SCAN.", "The magnetic order is undecided, since most of the net moment is that of La spins, alone or in chains or layers, on which the other spins' couplings largely cancel, and no order was obtained that differs only in that these alternate. DFT often gives a metal weak moments that the real one lacks, so this one's may not be real.", "In its magnetic order, a distortion shifts atoms by up to 0.03 Å, which is averaged out in the structure that is given."]}, "run_times": {"relaxation_and_ground_state": ["The learned potential PET-MAD, first guess at the structure, which DFT may not use (9 atoms): 11 s on 4 vCPUs (Intel Xeon).", "r²SCAN single point, 13 runs (9 atoms): from 22 s (160 k-points, light settings) to 3.2 min (160 k-points, spin-polarised, light settings) on 4 vCPUs (Intel Xeon), summing to 17 min.", "r²SCAN single point, 3 runs (18 atoms, 80 k-points, spin-polarised, light settings): 64 s to 2.9 min each on 16 vCPUs (Intel Xeon), summing to 6.0 min.", "r²SCAN relaxation, 3 runs (9 atoms): from 18 s (350 k-points, 4 steps) to 3.1 min (350 k-points, spin-polarised, 6 steps) on 16 vCPUs, summing to 3.9 min.", "r²SCAN relaxation (9 atoms, 72 k-points, 3 steps): 25 s on 4 vCPUs (Intel Xeon).", "r²SCAN single point with band energies (9 atoms, 350 k-points, bands at 136 k-points, spin-polarised): 3.5 min on 16 vCPUs (Intel Xeon).", "Together these used 4.7 vCPU-hours."]}}